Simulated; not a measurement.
{"formula": "LiAsSe2", "space_group": "Cc", "property": "point defect", "of": {"defect": "As on Li's site"}, "method": {"name": "r²SCAN supercell at one k-point, searched from several starting structures in PBEsol, corrected for its size, and set against HSE06's band edges", "program": "VASP 6.6.1, with our DFT code for the band edges and the permittivity, and pydefect 0.10.1 for the correction"}, "notes": ["Charges from +4 to +2 were calculated, in a supercell of 48 atoms whose images lie 10.7 Å apart. There, at one mean-value k-point, away from Γ, VASP relaxed ten defect structures with PBEsol, and then, with r²SCAN, the best at each charge that the defect held. A relaxation stops, often at its first step in the second functional, once it is predicted to gain under 4 meV more in the first or 8 meV in the second, and that gain is counted. One that runs out of steps may have up to 50 meV left. The size correction (after Kumagai and Oba) uses a static permittivity of 10.9 to 18.7 by axis.", "Only the nearest neighbours are listed, so longer bonds may be left out."], "caution": "Some of these results are doubtful; see the notes after them.", "values": {"host_band_gap_eV": 1.28, "stable_charges": [2, 1, 0], "further_charges_may_be_stable": true, "transition_levels": [{"charges": "+2/+1", "above_valence_band_eV": 1.2, "below_conduction_band_eV": 0.09, "kind": "shallow donor"}, {"charges": "+1/0", "above_valence_band_eV": 1.26, "below_conduction_band_eV": 0.02, "kind": "shallow donor"}], "formation_energy_with_fermi_level_at_valence_band_top_eV": {"+2": -0.7, "+1": 0.5, "0": 1.76}, "formation_energy_with_fermi_level_in_mid_gap_eV": 0.59, "growth_for_these_energies": {"favours_the_defect": "most", "chemical_potentials_from_elements_at_0_K_eV": {"As": 0.0, "Li": -2.07}, "in_equilibrium_with": ["solid As₄Se₄ from the Materials Project"]}, "opposite_growth": {"chemical_potentials_from_elements_at_0_K_eV": {"As": -0.41, "Li": -2.14}, "in_equilibrium_with": ["elemental Se", "solid Li₂Se from the Materials Project"], "adds_to_formation_energy_eV": 0.34}}, "structure": {"cell": {"a": 12.48, "b": 5.612, "c": 5.637, "beta": 112.72}, "sites": [["Li", "4a", 0, 0.2323, 0], ["As", "4a", 0.2155, 0.283, 0.6711], ["Se", "4a", 0.0136, 0.2634, 0.5193], ["Se", "4a", 0.2574, 0.2869, 0.2768]], "relaxed_in": "r²SCAN", "starting_structure": "a measured one from the Crystallography Open Database"}, "ground_state": {"method": "r²SCAN", "program": "our DFT code", "energy_above_hull_meV_per_atom": 0, "magnetic_order": "none"}, "notes_on_the_results": {"notes": ["Aligned by the mean electrostatic potential, HSE06's valence-band top lies 0.21 eV below r²SCAN's, and its conduction-band bottom 0.15 eV above r²SCAN's, whose gap is 0.92 eV with the supercell's settings. Unless it is said below, a deep level stays put while those edges move, so its depth changes by that edge's shift.", "The level (+2/+1) is shallow: no supercell had that charge, and a hydrogen-like model with a calculated band mass of 0.36 free-electron masses binds it by roughly 0.087 eV. The level (+1/0) is shallow: no supercell had that charge, and a hydrogen-like model with a calculated band mass of 0.36 free-electron masses binds it by roughly 0.022 eV.", "At a charge of +2, it has 6 Se at 2.61 to 2.84 Å, where Li had 6 Se at 2.79 to 3.00 Å.", "No run was made at a charge of +1 and 0, so a deeper state there isn't ruled out. No run was made at a negative charge, since the search stops where PBEsol shows no level of the defect's own for more electrons, so such a state isn't ruled out.", "With the Fermi level less than 0.35 eV above the valence-band top its energy is below zero, so it would form until it had pushed the Fermi level back.", "The remaining notes are on the crystal's structure and ground state.", "Learned potentials relaxed some other structures of this formula and put them higher, and DFT didn't calculate them, so one may still be lower.", "At its size, the gap in r²SCAN is typically 20 to 40% too narrow, by our tests, and can be under half the real one."], "on_the_method": {"known_error": "This sort of defect wasn't checked systematically, but donors' levels deeper than 0.1 eV were 0.4 eV from measured ones on average, and anion vacancies' 0.6 eV; formation energies were 0.5 eV off for Schottky and Frenkel pairs, nearly all in halides, and a like calculation of neutral oxygen vacancies was 0.8 eV off."}}, "run_times": {"this_property": ["Our DFT code, r²SCAN single point (8 atoms, 48 k-points): 11 s on 4 vCPUs (AMD EPYC).", "Our DFT code, HSE06 single point with band energies (8 atoms, 100 k-points, bands at 3 k-points): 2.2 min on 16 vCPUs (AMD EPYC).", "Our DFT code, r²SCAN single point with band energies (8 atoms, 5×5×5 k-mesh, bands at 4 k-points): 14 s on 4 vCPUs (AMD EPYC).", "Our DFT code, r²SCAN DFPT Γ-point phonons, permittivity and Born charges with their ground state (8 atoms, 128 k-points, 432-point k-mesh for the density and further k-points of its own for the field's response): 2.6 min on 16 vCPUs (AMD EPYC).", "pydefect, finite-size charge corrections, 11 runs: 3 to 4 s each on 4 vCPUs (AMD EPYC), summing to 40 s.", "Its runs, timed or not, include those on the perfect crystal, and any on an element, but not those behind its hull of competing phases."]}}